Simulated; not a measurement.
{"formula": "Sr2Zn3F10", "space_group": "C2/m", "property": "electric field gradients and quadrupole couplings", "method": {"name": "r²SCAN", "program": "dft", "known_error": "In our tests on 74 crystals, 83 quadrupole couplings of various elements lay typically 10% from the measured ones, and within 25% four times in five, though small ones can be far off."}, "notes": ["The gradients are for atoms at rest. Vzz is the tensor's principal value of largest size. A coupling is the size of eQVzz/h, for the isotope's tabulated quadrupole moment Q (Stone, IAEA, INDC(NDS)-0833, 2021). A site's number counts its element's sites in the structure's order.", "The remaining notes are on the crystal's structure and ground state.", "The gap of a halide in r²SCAN is typically 25 to 35% too narrow, by our tests."], "caution": "Some of these results are doubtful; see the notes after them.", "values": {"sites": {"Sr1": {"Vzz_1e21_V_per_m2": -6.53, "asymmetry": 0.13, "isotope": "87Sr", "quadrupole_coupling_size_MHz": 48.1, "highest_NQR_line_MHz": 8.01}, "Sr2": {"Vzz_1e21_V_per_m2": -1.44, "asymmetry": 0.77, "isotope": "87Sr", "quadrupole_coupling_size_MHz": 10.6, "highest_NQR_line_MHz": 1.69}, "Zn1": {"Vzz_1e21_V_per_m2": 0.85, "asymmetry": 0.37, "Vzz_axis": "at 52° to its shortest bond (to F)", "isotope": "67Zn", "quadrupole_coupling_size_MHz": 2.52, "highest_NQR_line_MHz": 0.736}, "Zn2": {"Vzz_1e21_V_per_m2": 3.49, "asymmetry": 0.25, "Vzz_axis": "at 85° to its shortest bond (to F)", "isotope": "67Zn", "quadrupole_coupling_size_MHz": 10.3, "highest_NQR_line_MHz": 3.05}, "Zn3": {"Vzz_1e21_V_per_m2": 1.73, "asymmetry": 0.36, "Vzz_axis": "at 48° to its shortest bond (to F)", "isotope": "67Zn", "quadrupole_coupling_size_MHz": 5.12, "highest_NQR_line_MHz": 1.5}, "F1": {"Vzz_1e21_V_per_m2": 6.18, "asymmetry": 0.02}, "F2": {"Vzz_1e21_V_per_m2": -5.0, "asymmetry": 0.1}, "F3": {"Vzz_1e21_V_per_m2": -5.25, "asymmetry": 0.07}, "F4": {"Vzz_1e21_V_per_m2": 4.91, "asymmetry": 0.13}, "F5": {"Vzz_1e21_V_per_m2": 7.1, "asymmetry": 0.19}, "F6": {"Vzz_1e21_V_per_m2": -7.33, "asymmetry": 0.57}, "F7": {"Vzz_1e21_V_per_m2": 4.5, "asymmetry": 0.84}, "F8": {"Vzz_1e21_V_per_m2": 4.94, "asymmetry": 0.32}}}, "structure": {"cell": {"a": 18.15, "b": 5.91, "c": 7.525, "beta": 110.53}, "sites": [["Sr", "4i", 0.1151, 0, 0.7112], ["Sr", "4i", 0.2223, 0, 0.3217], ["Zn", "4g", 0, 0.2377, 0], ["Zn", "4i", 0.3234, 0, 0.9709], ["Zn", "4i", 0.4246, 0, 0.545], ["F", "4e", 0.25, 0.25, 0], ["F", "4h", 0, 0.2632, 0.5], ["F", "4i", 0.0082, 0, 0.1955], ["F", "4i", 0.2584, 0, 0.7018], ["F", "4i", 0.3645, 0, 0.2544], ["F", "4i", 0.4844, 0, 0.8187], ["F", "8j", 0.1158, 0.2255, 0.0454], ["F", "8j", 0.152, 0.2533, 0.4735]], "relaxed_in": "r²SCAN", "starting_structure": "a calculated one from the Alexandria database"}, "ground_state": {"method": "r²SCAN", "program": "dft", "energy_above_hull_meV_per_atom": 36, "magnetic_order": "none"}, "notes_on_the_results": {"notes": ["Where the asymmetry is near 1, Vzz's sign and axis say little."]}, "run_times": {"this_property": ["r²SCAN single point with electric field gradients (30 atoms, 120 k-points): 14 s on 16 vCPUs (AMD EPYC)."]}}